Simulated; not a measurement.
{"formula": "ScPtZnIn", "space_group": "F-43m", "property": "Bader charges", "method": {"name": "r²SCAN, with Bader's analysis of the density", "program": "our DFT code", "known_error": "In our tests on over 100 crystals, our DFT code's and VASP's mean charges of an element differed by 0.01 e in the median, and by about 0.3 e at most, in perchlorates, where our DFT code's match a calculation with all the electrons."}, "notes": ["A Bader charge is not an oxidation state: in a salt it's usually smaller, and in an alloy it also counts how the atoms share the space.", "Our own script averages the atoms' charges, and gives any maximum of the density on a bond between two like atoms of a non-metal or metalloid to those atoms.", "Electrons between the atoms, as in an electride, count as an atom's unless the density has a maximum there.", "The values leave out spin–orbit coupling."], "values": {"mean_charges_e": {"Sc": 1.56, "Pt": -1.69, "Zn": -0.18, "In": 0.31}, "mean_basin_volumes_Å3": {"Sc": 10.8, "Pt": 25.2, "Zn": 16.1, "In": 18.0}}, "structure": {"cell": {"a": 6.547}, "sites": [["Sc", "4a", 0, 0, 0], ["Pt", "4c", 0.25, 0.25, 0.25], ["Zn", "4d", 0.75, 0.75, 0.75], ["In", "4b", 0.5, 0.5, 0.5]], "relaxed_in": "r²SCAN", "starting_structure": "a calculated one from the Alexandria database"}, "ground_state": {"method": "r²SCAN", "program": "our DFT code", "energy_above_hull_meV_per_atom": 71, "magnetic_order": "none"}, "run_times": {"this_property": ["Our DFT code, r²SCAN single point with Bader charges (4 atoms, 14×14×14 k-mesh): 13 s on 4 vCPUs (AMD EPYC)."]}}